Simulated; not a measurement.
{"step": "CH2CO* → CH2* + CO*", "face": "MnP-type RhSi(011)", "about": "Part of a network of reactions for the thermal atomic layer deposition of RhSi on itself. The slab was cut from the crystal at rev-vdW-DF2's lattice (a = 5.570, b = 3.107, c = 6.393 Å), and is 7.0 Å thick, with its lowest 50% of atoms held and Si outermost. In rev-vdW-DF2 it had the lowest surface energy of 38 endings of 9 low-index faces that aren't polar, each in its smallest cell, at chemical potentials midway between those of the film's equilibria with its two neighbouring solids. In rev-vdW-DF2's tests of this slab with Cl, CO and an adatom, a finer k-mesh than the energies' moved an energy of adsorption by up to 0.02 eV (1.2%), and more held layers by 0.05 eV (3.8%), where the percentages are of those energies' mean size. The film is taken to be this form of the crystal, though it may grow in another, or be amorphous.", "method": "Plane-wave PAW DFT in our DFT code. rev-vdW-DF2 made the structures and vibrations, from starts that learned potentials proposed, and r²SCAN+rVV10, optB88-vdW and RPBE are single points on those structures. optB88-vdW is close kin to rev-vdW-DF2, so their agreement shows little, and RPBE has no dispersion, so it binds large fragments too weakly. A star marks what is adsorbed. Each fragment is alone in its cell on a clean face, where a film that grows is crowded and rough. Energies are electronic, with no zero-point energy unless they say so. The slab is Rh48Si48, with its lowest 48 atoms held, in a cell of 1.58 nm² by 22.5 Å, with a dipole correction. Its k-mesh is 2×2 shifted for structures and 2×2 shifted for energies, which are extrapolated from a Gaussian smearing of 0.2 eV. Each energy had a search for lower electronic states. rev-vdW-DF2's also tested for a magnet, and the other methods have spin only where it found one. Wavenumbers are with the slab held still, so by the reduced mass the stretch of a bond to one of its atoms is too low, by up to about half where that atom is much the lighter. Reactants and products are each at their lowest found, and apart, from runs that aren't among those timed here. Free molecules and solids were relaxed in rev-vdW-DF2 too, in cells and meshes of their own, and each method has one cutoff for them and the slab. Atoms count as bonded within 1.22 times the sum of their covalent radii plus 0.1 Å, and hollows of different stacking aren't told apart.", "search": "The learned potential PET-MAD began 18 scans and 40 guesses with the bonds half made, and refined the lowest, which it also tried at 24 other places. Another learned potential climbed from 32 copies of the lowest tops. DFT tried 3 of the lowest paths, and a lower one may exist. Moves between sites and conformers are taken to be faster than the step. One calculator jumped between all these structures, which is the likely cause of any warning on its trajectory's energy.", "known_errors": ["Against 15 barriers of small molecules on Ru, Rh, Ir and NiAl, derived from measurements (three are those of functionals that match molecular beams, one of them RPBE), the mean absolute error was 0.41 eV (46% of the mean size) in rev-vdW-DF2, 0.50 (55%) in r²SCAN+rVV10, 0.35 (39%) in optB88-vdW and 0.16 (18%) in RPBE. On average rev-vdW-DF2 put the 7 from the gas 0.56 eV (77%) too low, the 5 splittings on the surface 0.29 eV (31%) too low and the 3 recombinations 0.28 eV (22%) too high. In rev-vdW-DF2, 29 differences between them of over 0.2 eV (0.87 on average) were 58% off, and 86% had the right sign. So rev-vdW-DF2 missed our pass mark (0.2 eV and 25%, with differences under 50% off and 85% right in sign). RPBE met it. Trends between faces are barely tested. No measured case had a halogen, a precursor or a large ligand, or was on Mo or a silicide.", "A random 162 steps were searched again on PET-MAD alone, about three times as hard and from another seed. In rev-vdW-DF2 its top was over 0.1 eV lower (about 14% of a typical barrier) in 24, and that much higher in 11. Only 10 of the lower ones were converged saddles that lead to the products, and those were at most 0.5 eV lower.", "As a test of the program alone, VASP made r²SCAN+rVV10 single points on the same structures for 1099 steps of smaller fragments without spin. Its barriers differed from our DFT code's by a mean 0.004 eV (0.6% of their mean size), and by at most 0.03."], "outcome": "The top is a saddle that was converged on DFT's forces, with a negative curvature along its mode. DFT relaxations from its two sides gave the structures before and after it. Those could stop at 0.05 eV/Å, so either may be a shelf and no true minimum.", "top_above_the_reactants_eV": {"rev-vdW-DF2": 0.93, "r²SCAN+rVV10": 1.11, "optB88-vdW": 0.85, "RPBE": 0.72, "range": "0.39 eV, 43% of their mean size (0.26 eV without RPBE)"}, "top_above_the_free_molecule_eV": {"rev-vdW-DF2": -0.77, "r²SCAN+rVV10": -0.84, "optB88-vdW": -0.78, "RPBE": -0.15, "range": "0.69 eV, 109% of their mean size (0.07 eV without RPBE)", "signs": "agree"}, "reaction_energy_eV": {"rev-vdW-DF2": 0.22, "r²SCAN+rVV10": 0.35, "optB88-vdW": 0.16, "RPBE": 0.16, "range": "0.19 eV, 85% of their mean size (0.19 eV without RPBE)", "signs": "agree"}, "rates": {"about": "By transition-state theory, at kT/h over the highest in free energy of the top and the two sides, with no tunnelling, diffusion or count of equivalent paths. Where two fragments meet, a constant is per site, and is to be multiplied by both coverages. The adsorbate's atoms vibrate harmonically on a rigid slab, with imaginary modes and those under 50 cm⁻¹ raised to that, which understates the entropy of what is loosely bound.", "°C": [200, 300, 400], "forward": {"rev-vdW-DF2_zero_point_change_to_the_top_eV": -0.05, "rev-vdW-DF2_prefactor_over_the_top_at_300_°C_per_s": "4.2e+13", "log10_rate_constant_per_s": {"rev-vdW-DF2": [4.2, 5.9, 7.1], "r²SCAN+rVV10": [2.3, 4.4, 5.8], "optB88-vdW": [5.0, 6.6, 7.7], "RPBE": [6.4, 7.7, 8.7], "range": [4.1, 3.3, 2.9], "range_without_RPBE": [2.7, 2.2, 1.9]}}, "backward": {"rev-vdW-DF2_zero_point_change_to_the_top_eV": 0.01, "rev-vdW-DF2_prefactor_over_the_top_at_300_°C_per_s": "5.1e+12", "log10_rate_constant_per_s": {"rev-vdW-DF2": [5.1, 6.4, 7.4], "r²SCAN+rVV10": [4.6, 6.0, 7.0], "optB88-vdW": [5.2, 6.5, 7.5], "RPBE": [6.6, 7.7, 8.4], "range": [2.0, 1.7, 1.4], "range_without_RPBE": [0.6, 0.5, 0.5]}}, "from_the_gas": {"about": "Of an ideal gas that is trapped at every collision, and then either leaves or takes this step, on 15 sites a nm².", "collisions_per_site_and_s_at_10_Pa": [12000.0, 11000.0, 10000.0], "log10_chance_per_collision": {"rev-vdW-DF2": [0.0, 0.0, 0.0], "r²SCAN+rVV10": [0.0, 0.0, 0.0], "optB88-vdW": [0.0, 0.0, 0.0], "RPBE": [-3.4, -3.5, -3.6], "range": [3.4, 3.5, 3.6], "range_without_RPBE": [0.0, 0.0, 0.0]}}}, "in_rev-vdW-DF2": {"apart": {"CH2CO*": "C to 1 Si; C to 1 Rh and 2 Si; O to 1 Si", "CH2*": "C to 1 Rh and 1 Si", "CO*": "C to 2 Rh"}, "along_the_path": {"before": {"eV_against_the_top_on_the_structures_mesh": -0.64, "parting_C1–C4_Å": 1.51, "bonded": "C to 1 Si; C to 1 Rh"}, "top": {"eV_against_the_top_on_the_structures_mesh": 0.0, "parting_C1–C4_Å": 1.77, "bonded": "C to 1 Rh and 1 Si; C to 1 Rh"}, "after": {"eV_against_the_top_on_the_structures_mesh": -0.32, "parting_C1–C4_Å": 2.54, "bonded": "C to 1 Rh and 1 Si; C to 1 Rh"}}, "at_the_top": {"bonds_to_the_slab_Å": {"C1–Si(s)": [1.92], "C1–Rh(s)": [2.33], "C4–Rh(s)": [1.92]}, "own_bonds_Å": {"C1–H2": 1.1, "C1–H3": 1.1, "C1–C4": 1.77, "C4–O5": 1.18}, "bader_charge_e": -0.73, "bader_charges_e": {"C1": -0.71, "H2": 0.07, "H3": 0.07, "C4": 0.94, "O5": -1.1}, "work_function_eV": {"clean": 4.84, "with_it": 4.82}, "d_band_centre_of_the_bonded_atoms_when_clean_eV": -2.07, "largest_move_of_a_slab_atom_Å": 0.39, "wavenumbers_cm-1": "231i 67 154 188 324 401 434 609 695 984 993 1314 1844 2959 3057", "structure_Å": "C1 0.00 0.00 1.74; H2 1.03 0.12 2.10; H3 -0.76 0.14 2.52; C4 0.01 -1.77 1.64; O5 0.25 -2.49 2.53; Rh(s) -0.46 -1.26 -0.16; Si(s) -0.28 1.14 0.22"}}, "notes": ["No barrier was sought between the gas and its adsorbed state."], "run_times": ["a search for a fragment's poses with the learned potential PET-MAD (101 atoms): 349 s on 16 vCPUs (AMD EPYC).", "a search for a step's saddles with the learned potential PET-MAD (101 atoms): 1,512 s on 16 vCPUs (Intel Xeon).", "rev-vdW-DF2 search for a saddle and its ends in our DFT code, with the learned potential PET-MAD choosing the steps, 2 runs (101 atoms): 455 to 742 s each on 16 vCPUs (AMD EPYC).", "rev-vdW-DF2 relaxation of a slab in our DFT code (96 atoms): 34 s on 16 vCPUs (AMD EPYC).", "rev-vdW-DF2 single point on a slab in our DFT code, with a search for lower electronic states, 3 runs (96 to 101 atoms): 20 to 616 s each on 16 vCPUs (AMD EPYC, Intel Xeon).", "r²SCAN+rVV10 single point on a slab in our DFT code, with a search for lower electronic states, 2 runs (96 to 101 atoms): 98 to 149 s each on 16 vCPUs (AMD EPYC).", "optB88-vdW single point on a slab in our DFT code, with a search for lower electronic states, 2 runs (96 to 101 atoms): 34 to 44 s each on 16 vCPUs (AMD EPYC).", "RPBE single point on a slab in our DFT code, with a search for lower electronic states, 2 runs (96 to 101 atoms): 19 to 32 s each on 16 vCPUs (AMD EPYC).", "searches for saddles and their ends with a learned potential, and not DFT (101 atoms): 19 s on one shared H100.", "rev-vdW-DF2 force constants of an adsorbate by finite differences in our DFT code (101 atoms): 495 s on 16 vCPUs (AMD EPYC)."]}